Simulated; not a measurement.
{"formula": "CsAgPu2S4", "space_group": "Cmcm", "property": "refractive index and optical absorption", "method": {"name": "r²SCAN+rVV10 by independent particles, moved to HSE06's gap, without excitons, local fields, phonons or spin–orbit coupling", "program": "dft", "known_error": "We have no test on magnets, and in our tests on 54 other crystals with direct gaps over 1.2 eV, it missed the refractive index measured below the gap by 3% on average."}, "notes": ["Spin–orbit coupling, which is left out, splits a partly filled f shell, and may change the gap and this spectrum markedly.", "The onsets share the error of HSE06's gap. We have no test on such magnets, and in our tests on four magnetic dioxides of actinides HSE06 missed the measured gap by 0.3 eV on average.", "The remaining notes are on the crystal's structure and ground state.", "A partly filled 5f shell has several states in r²SCAN, and a calculation can end in one that is up to 0.1 eV per atom above the lowest, with another gap and another ranking of the magnetic orders.", "r²SCAN puts the filled 5f levels of plutonium too high and the empty ones too low, so the real gap may be much wider than r²SCAN's.", "The ground state's two gaps alone don't show whether spin–orbit coupling has inverted the bands.", "r²SCAN+rVV10 can choose the wrong magnetic order, or give one to a crystal that really has none."], "caution": "Some of these results are doubtful; see the notes after them.", "values": {"refractive_index_at_long_wavelengths": 2.51, "electronic_permittivity": 6.31, "refractive_index_at_589_nm": 2.76, "refractive_index_at_589_nm_by_polarisation": {"along a": 3.19, "along b": 2.46, "along c": 2.56}, "birefringence_at_long_wavelengths": 0.074, "birefringence_at_589_nm": 0.731, "abbe_number": null, "onset_of_direct_absorption_at_1_per_μm_eV": 1.57, "onset_above_band_gap_eV": 0.32, "onset_of_direct_absorption_at_10_per_μm_eV": 1.98, "direct_absorption_at_589_nm_per_μm": 12, "efficiency_of_an_ideal_solar_cell_0.5_μm_thick_by_direct_absorption_percent": 22.6}, "structure": {"cell": {"a": 4.152, "b": 14.231, "c": 14.22}, "sites": [["Cs", "4c", 0, 0.1137, 0.25], ["Ag", "4c", 0, 0.8348, 0.25], ["Pu", "8f", 0, 0.37, 0.0609], ["S", "4a", 0, 0, 0], ["S", "4c", 0, 0.4323, 0.25], ["S", "8f", 0, 0.2554, 0.599]], "relaxed_in": "r²SCAN+rVV10", "starting_structure": "a calculated one from the Alexandria database"}, "ground_state": {"method": "r²SCAN+rVV10", "program": "dft", "energy_above_hull_meV_per_atom": 21, "magnetic_order": "ferromagnetic", "kind_of_order_is_decided_in_this_method": false}, "notes_on_the_results": {"notes": ["Every transition is moved up by 1.39 eV, which makes the least direct gap 1.56 eV, as in HSE06. The band gap in HSE06 is 1.24 eV, and without phonons nothing is absorbed between the two.", "The transition across r²SCAN+rVV10's least direct gap, at Γ, is weak: its Kane energy 2|p|²/m is 0.10 eV, as a mean over polarisations (0.00 along a, 0.31 along b and 0.00 along c). The first transition at that point whose mean Kane energy is 1 eV or more lies 2.50 eV higher.", "Some polarisation reaches 1 per μm at 1.56 eV, and at 1.89 eV all of them do, a spread of 0.33 eV. By axis, it is first reached at 1.89 eV along a, 1.56 eV along b and 1.63 eV along c.", "Up to 9 eV, the mean ε₂, smoothed by 0.1 eV, has peaks of 3.1 at 2.2 eV and 6.1 at 5.9 eV.", "Light of 589 nm lies above the direct gap, so the index there is the real part of a complex one, which we haven't tested and which can change fast with the wavelength. The mean index doesn't rise from 656 nm to 486, where it is 2.92 and 2.62, so it has no Abbe number.", "Sunlight (AM1.5G) offers 37.9 mA/cm² above the band gap of 1.24 eV, of which a film 500 nm thick on a mirror, with no reflection at its front, absorbs 26.1 by direct transitions. With only the radiative loss of a perfect absorber with that gap, a film's efficiency would be 22.6%. With so indirect a gap a real film also absorbs with a phonon's help, as silicon does, and could be far more efficient. That is as uncertain as the absorption near the edge.", "The shift exceeds the gap that it corrects, so the strength of the absorption near the edge is uncertain. Where that absorption is strong, the index is uncertain too, even at long wavelengths. In a magnet one shift for all transitions is crude, and those within an ion's own shell, which colour many such crystals, are missing. With Pu, spin–orbit coupling could lower the edge by anything from almost nothing to about 1.2 eV, and no value from this spectrum is corrected for that. If p, d or f levels of Pu form a band edge, spin–orbit coupling mixes them, which can brighten a weak or forbidden transition, though not one that parity forbids, and can shrink the spread between polarisations. r²SCAN+rVV10 misplaces the f levels of Pu, so the transitions from or to them are unreliable.", "The remaining notes are on the crystal's structure and ground state.", "The ground state's moments on plutonium are the spins alone, without the orbital moments that spin–orbit coupling brings. The real moments on plutonium, and their order, may be quite different, or they may vanish.", "The magnetic order is undecided, since the lowest states are too close to rank with confidence.", "The gap depends on the order: in r²SCAN+rVV10 and on the same k-points, another state, with opposed spins and no net moment, has a gap that is 0.41 eV wider."]}, "run_times": {"this_property": ["HSE06 single point with band energies, 2 runs (16 atoms, 20 k-points, bands at 5 k-points, spin-polarised): 11 min each on 16 vCPUs (Intel Xeon).", "PBEsol+U single point, 2 runs (16 atoms, 12 k-points, spin-polarised): 29 to 61 s each on 4 vCPUs (Intel Xeon).", "PBEsol+U search for the lowest filling of the orbitals (16 atoms, 12 k-points, spin-polarised, light settings): 3.1 min on 4 vCPUs (Intel Xeon).", "r²SCAN+rVV10 single point with independent-particle optics, 2 runs (16 atoms, 96 k-points, spin-polarised): 2.2 min (1 k-point for the optics, 69 empty bands) and 20 min (124 empty bands, k·p interpolation between the k-points) on 16 vCPUs (Intel Xeon).", "Together these used 12 vCPU-hours."]}}